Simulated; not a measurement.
{"formula": "NiSi4P4", "space_group": "P1", "property": "Bader charges", "method": {"name": "r²SCAN, with Bader's analysis of the density", "program": "our DFT code", "known_error": "In our tests on over 100 crystals, our DFT code's and VASP's mean charges of an element differed by 0.01 e in the median, and by about 0.3 e at most, in perchlorates, where our DFT code's match a calculation with all the electrons."}, "notes": ["Sites are numbered by element in the order of the structure's list, and are given only where an element's atoms differ by 0.05 e or more.", "A Bader charge is not an oxidation state: in a salt it's usually smaller, and in an alloy it also counts how the atoms share the space.", "Our own script averages the atoms' charges, and gives any maximum of the density on a bond between two like atoms of a non-metal or metalloid to those atoms.", "Electrons between the atoms, as in an electride, count as an atom's unless the density has a maximum there."], "caution": "The crystal's structure or ground state is in some doubt; see the notes after the results.", "structure": {"cell": {"a": 5.023, "b": 5.849, "c": 6.018, "alpha": 88.3, "beta": 72.04, "gamma": 65.53}, "sites": [["Ni", "1a", 0, 0, 0], ["Si", "1a", 0.2894, 0.3601, 0.3793], ["Si", "1a", 0.4159, 0.6386, 0.831], ["Si", "1a", 0.7201, 0.7757, 0.1909], ["Si", "1a", 0.9055, 1.0024, 0.6559], ["P", "1a", 0.2012, 0.0323, 0.2842], ["P", "1a", 0.41, 0.2869, 0.7075], ["P", "1a", 0.6647, 0.4176, 0.087], ["P", "1a", 0.8161, 0.6823, 0.5378]], "relaxed_in": "r²SCAN", "starting_structure": "a calculated one from the Alexandria database"}, "values": {"mean_charges_e": {"Ni": -0.22, "Si": 1.57, "P": -1.52}, "charges_of_unlike_sites_e": {"Si1": 2.02, "Si2": 1.49, "Si3": 1.29, "Si4": 1.49, "P1": -1.41, "P2": -1.6, "P3": -1.31, "P4": -1.74}, "mean_basin_volumes_Å3": {"Ni": 13.8, "Si": 10.9, "P": 23.7}}, "ground_state": {"method": "r²SCAN", "program": "our DFT code", "energy_above_hull_meV_per_atom": 83, "magnetic_order": "none"}, "notes_on_the_results": {"notes": ["The remaining notes are on the crystal's structure and ground state.", "The crystal's relaxation moved far from the starting structure.", "The ground state's bands, in r²SCAN, touch or overlap only slightly, and that functional can close a real gap."]}, "run_times": {"this_property": ["Our DFT code, r²SCAN single point with Bader charges (9 atoms, 630 k-points): 19 s on 16 vCPUs (AMD EPYC)."]}}